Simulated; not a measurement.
{"material": "Ag(001) on Ca-ended CaZrO₃(010) (orthorhombic perovskite structure)", "family": "metal films on oxides and halides", "design": {"metal": "Ag(001)", "substrate": "CaZrO3(010):Ca"}, "interface": "Ag(001) on Ca-ended CaZrO₃(010) (orthorhombic perovskite structure)", "metal_structure": "fcc", "model": "A clean film on a clean face, at 0 K. It is strained to a common cell with at least six of its atoms to a layer, and never to a smaller one or a multiple of that, even where the two lattices match, so it usually meets the face at many different sites. The work of adhesion is the work to part them, or twice the metal's surface energy if that is less. The contact angle follows from it by the Young–Dupré equation.", "method": "r²SCAN+rVV10 with PAW at 450 eV, in the DFT code. The learned potential PET-MAD searched for the face's reconstruction and the film's placing, and DFT relaxed the lowest that it found, with the ceramic's lower half held and the film's outer layers rigid. There is no dipole correction. Each material's crystal and surface energy, and an insulator's band edges, were calculated once beforehand, and aren't among this design's timed runs.", "check_against_measurements": {"summary": "The work of adhesion was compared with published wetting, mostly read at second hand (Harding 1970, Ogino 1973, Li 1992, Gladkikh 2015, and others). Nearly all is of liquid drops, whose works were divided by 0.78, the median ratio of the liquids' measured tensions to the calculated surface energies. On 46 pairs, changes were 0.73 J/m² off, against 0.84 for predicting none, but changes of substrate alone were no better than predicting none, and Fe, Co and Ni on silica came out about 1 J/m² too low. So the least change is supported only for a change of metal. A single contact angle, fitted to all pairs, does better, at 0.60. Pairs that reacted in the laboratory were left out, though some are allowed here, such as Ti on MgO. The angle was not scored, and the height and the barrier are unchecked. Three pairs that were found later, on Y₂O₃ and BaTiO₃, were missed by 0.4 to 0.6 J/m², and leave those figures nearly as they are. Only 16 of the listed crystals were compared, so the rest are unchecked, as are films of Sb, Bi and compounds.", "properties": {"work of adhesion": {"bar": "missed, with an error in a change of 0.73 J/m² where at most 0.45 was allowed, and 73% of signs right where 80% were needed", "least_change_taken_as_resolved": "0.8 J/m²"}}, "failed": {"a work of adhesion's change between two substrates": "an error in a change of 0.68 J/m², against a bar of 0.45 and 0.60 for predicting no change"}}, "warnings": ["This face's ending names its highest atoms, or an ionic crystal's highest cation, which needn't make up its whole outer plane."], "work_of_adhesion_J_per_m2": 0.77, "work_to_part_J_per_m2": 0.77, "work_to_part_before_sides_relax_J_per_m2": 0.89, "work_to_part_by_PET_MAD_J_per_m2": 0.49, "given_back_as_sides_relax_J_per_m2": {"film": 0.09, "ceramic": 0.04}, "contact_angle_degrees": 114, "metal_surface_energy_J_per_m2": 1.29, "ceramic_surface_energy_mean_of_both_faces_J_per_m2": 1.48, "first_layer_above_highest_ceramic_atom_angstrom": 2.47, "first_layer_to_nearest_ceramic_atom": {"Ag–Ca": {"least_angstrom": 2.92, "mean_angstrom": 3.15, "film_atoms": 15, "film_atoms_near_the_least": 13, "near_means_within_angstrom": 0.35}, "Ag–O": {"least_angstrom": 2.35, "mean_angstrom": 2.96, "film_atoms": 15, "film_atoms_near_the_least": 6, "near_means_within_angstrom": 0.35}, "Ag–Zr": {"least_angstrom": 4.24, "mean_angstrom": 4.73, "film_atoms": 15, "film_atoms_near_the_least": 6, "near_means_within_angstrom": 0.35}}, "in_the_top_angstrom_of_a_cell_of_the_bare_face": "2 O and 2 Ca", "area_angstrom2": 128.1, "film_principal_strains": [0.0644, -0.0338], "angle_as_laid_between_film_shortest_in_plane_bond_and_face_shortest_repeat_degrees": 14.5, "k_mesh": [3, 3, 1], "electron_barrier_with_HSE06_edges_eV": 2.49, "ceramic_HSE06_gap_on_its_mesh_eV": 5.66, "barrier_range_over_the_middle_atoms_eV": 0.17, "barrier_definition": "The bulk's HSE06 conduction edge, lined up on the electrostatic potential at the slab's middle atoms, less the slab's r²SCAN+rVV10 Fermi level. The range is the span of those atoms' line-ups. That span is between single sites of a thin, relaxed slab, and isn't the mean's error. In 173 test designs the innermost atoms alone moved the mean by at most about 0.25 eV.", "bulk_HSE06_and_r2SCAN_edges_seconds_on_16_CPUs": 69, "crystals": ["CaZrO₃ is indexed in Pnma, with a = 5.755 Å, b = 7.991 Å, c = 5.565 Å, as DFT relaxed it. It started from the Crystallography Open Database's entry 1532747, which PET-MAD relaxed first."], "structure_relaxed_by_PET_MAD": {"cell_angstrom": [[0.0, 11.511, 0.0], [-11.13, -5.755, 0.0], [0.0, 0.0, 34.113]], "elements": ["Ca", "Ca", "Ca", "Ca", "Ca", "Ca", "Ca", "Ca", "O", "O", "O", "O", "O", "O", "O", "O", "O", "O", "O", "O", "O", "O", "O", "O", "Zr", "Zr", "Zr", "Zr", "Zr", "Zr", "Zr", "Zr", "O", "O", "O", "O", "O", "O", "O", "O", "Ca", "Ca", "Ca", "Ca", "Ca", "Ca", "Ca", "Ca", "O", "O", "O", "O", "O", "O", "O", "O", "O", "O", "O", "O", "O", "O", "O", "O", "Zr", "Zr", "Zr", "Zr", "Zr", "Zr", "Zr", "Zr", "O", "O", "O", "O", "O", "O", "O", "O", "Ca", "Ca", "Ca", "Ca", "Ca", "Ca", "Ca", "Ca", "O", "O", "O", "O", "O", "O", "O", "O", "O", "O", "O", "O", "O", "O", "O", "O", "Zr", "Zr", "Zr", "Zr", "Zr", "Zr", "Zr", "Zr", "O", "O", "O", "O", "O", "O", "O", "O", "Ca", "Ca", "Ca", "Ca", "Ca", "Ca", "Ca", "Ca", "O", "O", "O", "O", "O", "O", "O", "O", "O", "O", "O", "O", "O", "O", "O", "O", "Zr", "Zr", "Zr", "Zr", "Zr", "Zr", "Zr", "Zr", "O", "O", "O", "O", "O", "O", "O", "O", "Ag", "Ag", "Ag", "Ag", "Ag", "Ag", "Ag", "Ag", "Ag", "Ag", "Ag", "Ag", "Ag", "Ag", "Ag", "Ag", "Ag", "Ag", "Ag", "Ag", "Ag", "Ag", "Ag", "Ag", "Ag", "Ag", "Ag", "Ag", "Ag", "Ag", "Ag", "Ag", "Ag", "Ag", "Ag", "Ag", "Ag", "Ag", "Ag", "Ag", "Ag", "Ag", "Ag", "Ag", "Ag", "Ag", "Ag", "Ag", "Ag", "Ag", "Ag", "Ag", "Ag", "Ag", "Ag", "Ag", "Ag", "Ag", "Ag", "Ag"], "positions_angstrom": [[-2.79, -0.389, 19.783], [-2.61, 5.493, 19.745], [-8.298, 5.388, 19.748], [-8.224, -0.352, 19.74], [-5.541, 8.228, 19.74], [-5.684, 2.557, 19.735], [-0.012, 8.353, 19.735], [-0.124, 2.531, 19.773], [-2.165, 8.931, 19.826], [-2.274, 3.223, 19.895], [-7.879, 3.085, 19.875], [-7.676, -2.623, 19.886], [-0.466, 6.114, 19.885], [-0.671, 0.304, 19.819], [-6.038, 0.296, 19.872], [-6.13, 5.957, 19.881], [-3.853, 6.885, 18.373], [-3.795, 1.1, 18.295], [-9.352, 1.088, 18.269], [-9.425, -4.624, 18.392], [-4.468, -1.755, 18.351], [-4.542, 3.952, 18.274], [-10.057, 4.023, 18.307], [-10.025, -1.749, 18.421], [-2.751, 8.621, 17.913], [-2.788, 2.871, 17.938], [-8.351, 2.86, 17.892], [-8.332, -2.912, 17.975], [-5.534, -0.016, 17.923], [-5.55, 5.72, 17.923], [-11.158, 5.76, 17.932], [-11.082, -0.017, 17.938], [-1.705, 10.387, 17.397], [-1.719, 4.678, 17.524], [-7.296, 4.649, 17.48], [-7.271, -1.11, 17.496], [-1.037, 7.515, 17.457], [-1.037, 1.817, 17.466], [-6.602, 1.778, 17.476], [-6.61, 7.507, 17.485], [-2.697, 6.043, 15.893], [-2.726, 0.304, 15.872], [-8.282, 0.28, 15.903], [-8.286, 6.05, 15.882], [-0.065, 8.951, 15.881], [-0.041, 3.157, 15.862], [-5.599, 3.168, 15.884], [-5.628, -2.596, 15.894], [-3.378, 8.362, 15.872], [-3.35, 2.648, 15.879], [-8.947, 2.624, 15.866], [-8.912, -3.123, 15.902], [-4.967, -0.26, 15.872], [-4.964, 5.513, 15.881], [-10.537, 5.539, 15.87], [-10.532, -0.275, 15.883], [-1.088, 7.48, 14.339], [-1.088, 1.731, 14.322], [-6.655, 1.722, 14.342], [-6.654, 7.479, 14.34], [-1.689, 10.358, 14.327], [-1.685, 4.606, 14.336], [-7.248, 4.6, 14.342], [-7.252, -1.154, 14.341], [-5.562, -0.007, 13.887], [-5.559, 5.753, 13.888], [-11.124, -5.758, 13.887], [-11.122, 0.0, 13.891], [-2.784, 8.627, 13.888], [-2.778, 2.878, 13.885], [-8.343, 2.871, 13.885], [-8.345, -2.882, 13.894], [-4.466, -1.732, 13.414], [-4.469, 4.022, 13.422], [-10.029, 4.024, 13.42], [-10.032, -1.737, 13.427], [-3.88, 6.902, 13.406], [-3.876, 1.146, 13.43], [-9.44, 1.143, 13.414], [-9.435, -4.609, 13.424], [-2.859, -0.3, 11.866], [-2.859, 5.455, 11.866], [-8.423, 5.455, 11.866], [-8.423, -0.3, 11.866], [-5.488, 8.333, 11.866], [-5.488, 2.578, 11.866], [-11.053, 2.578, 11.866], [-11.053, -3.178, 11.866], [-2.177, 8.875, 11.866], [-2.177, 3.12, 11.866], [-7.742, 3.12, 11.866], [-7.742, -2.635, 11.866], [-0.605, 5.998, 11.866], [-0.605, 0.242, 11.866], [-6.17, 0.242, 11.866], [-6.17, 5.998, 11.866], [-3.911, 6.937, 10.366], [-3.911, 1.182, 10.366], [-9.476, 1.182, 10.366], [-9.476, -4.574, 10.366], [-4.437, -1.696, 10.365], [-4.437, 4.059, 10.365], [-10.001, 4.059, 10.365], [-10.001, -1.696, 10.365], [-2.78, 8.618, 9.888], [-2.78, 2.863, 9.888], [-8.345, 2.863, 9.888], [-8.345, -2.892, 9.888], [-5.567, -0.015, 9.888], [-5.567, 5.741, 9.888], [-0.002, 11.496, 9.888], [-0.002, 5.741, 9.888], [-1.665, 10.339, 9.385], [-1.665, 4.584, 9.385], [-7.23, 4.584, 9.385], [-7.23, -1.172, 9.385], [-1.117, 7.461, 9.384], [-1.117, 1.706, 9.384], [-6.682, 1.706, 9.384], [-6.682, 7.461, 9.384], [-2.625, 6.009, 7.749], [-2.625, 0.254, 7.749], [-8.19, 0.254, 7.749], [-8.19, 6.009, 7.749], [-0.157, 8.887, 7.749], [-0.157, 3.131, 7.749], [-5.721, 3.131, 7.749], [-5.721, -2.624, 7.749], [-3.417, 8.412, 7.872], [-3.417, 2.656, 7.872], [-8.982, 2.656, 7.872], [-8.982, -3.099, 7.872], [-4.93, -0.221, 7.872], [-4.93, 5.534, 7.872], [-10.495, 5.534, 7.872], [-10.495, -0.221, 7.872], [-1.201, 7.33, 6.319], [-1.201, 1.574, 6.319], [-6.766, 1.574, 6.319], [-6.766, 7.33, 6.319], [-1.581, 10.207, 6.319], [-1.581, 4.452, 6.319], [-7.146, 4.452, 6.319], [-7.146, -1.303, 6.319], [-5.436, 0.012, 5.963], [-5.436, 5.768, 5.963], [-11.0, 5.768, 5.963], [-11.0, 0.012, 5.963], [-2.911, 8.645, 5.963], [-2.911, 2.89, 5.963], [-8.476, 2.89, 5.963], [-8.476, -2.866, 5.963], [-4.492, -1.756, 5.5], [-4.492, 3.999, 5.5], [-10.056, 3.999, 5.5], [-10.056, -1.756, 5.5], [-3.855, 6.876, 5.5], [-3.855, 1.121, 5.5], [-9.42, 1.121, 5.5], [-9.42, -4.634, 5.5], [-10.728, 10.123, 22.535], [-10.069, 7.447, 22.62], [-9.408, 4.799, 22.623], [-8.386, 13.763, 22.259], [-13.787, 9.361, 22.348], [-12.948, 6.683, 22.531], [-12.322, 3.949, 22.5], [-11.579, 12.74, 22.47], [-16.676, 8.716, 22.706], [-16.152, 5.97, 22.344], [-15.264, 3.292, 22.556], [-14.506, 0.612, 22.633], [-7.913, 11.043, 22.725], [-18.449, 2.595, 22.339], [-17.312, -0.075, 22.282], [-9.734, 11.935, 24.548], [-8.945, 9.209, 24.587], [-8.106, 6.555, 24.466], [-7.474, 3.887, 24.507], [-12.66, 11.103, 24.519], [-11.95, 8.447, 24.528], [-11.217, 5.73, 24.581], [-10.444, 3.036, 24.482], [-15.596, 10.409, 24.562], [-14.834, 7.682, 24.495], [-14.181, 5.013, 24.486], [-13.373, 2.32, 24.559], [-17.841, 6.96, 24.564], [-17.118, 4.244, 24.5], [-16.453, 1.563, 24.486], [-10.804, 10.185, 26.576], [-10.062, 7.499, 26.576], [-9.32, 4.813, 26.576], [-8.578, 13.638, 26.576], [-13.772, 9.418, 26.576], [-13.03, 6.732, 26.576], [-12.288, 4.046, 26.576], [-11.546, 12.871, 26.576], [-16.74, 8.65, 26.576], [-15.998, 5.964, 26.576], [-15.256, 3.279, 26.576], [-14.514, 0.593, 26.576], [-7.836, 10.952, 26.576], [-18.224, 2.511, 26.576], [-17.482, -0.175, 26.576], [-9.691, 11.912, 28.613], [-8.949, 9.226, 28.613], [-8.207, 6.54, 28.613], [-7.465, 3.854, 28.613], [-12.659, 11.144, 28.613], [-11.917, 8.458, 28.613], [-11.175, 5.773, 28.613], [-10.433, 3.087, 28.613], [-15.627, 10.377, 28.613], [-14.885, 7.691, 28.613], [-14.143, 5.005, 28.613], [-13.401, 2.319, 28.613], [-17.853, 6.924, 28.613], [-17.111, 4.238, 28.613], [-16.369, 1.552, 28.613]]}, "structure_relaxed_by_DFT": {"cell_angstrom": [[0.0, 11.511, 0.0], [-11.13, -5.755, 0.0], [0.0, 0.0, 34.113]], "elements": ["Ca", "Ca", "Ca", "Ca", "Ca", "Ca", "Ca", "Ca", "O", "O", "O", "O", "O", "O", "O", "O", "O", "O", "O", "O", "O", "O", "O", "O", "Zr", "Zr", "Zr", "Zr", "Zr", "Zr", "Zr", "Zr", "O", "O", "O", "O", "O", "O", "O", "O", "Ca", "Ca", "Ca", "Ca", "Ca", "Ca", "Ca", "Ca", "O", "O", "O", "O", "O", "O", "O", "O", "O", "O", "O", "O", "O", "O", "O", "O", "Zr", "Zr", "Zr", "Zr", "Zr", "Zr", "Zr", "Zr", "O", "O", "O", "O", "O", "O", "O", "O", "Ca", "Ca", "Ca", "Ca", "Ca", "Ca", "Ca", "Ca", "O", "O", "O", "O", "O", "O", "O", "O", "O", "O", "O", "O", "O", "O", "O", "O", "Zr", "Zr", "Zr", "Zr", "Zr", "Zr", "Zr", "Zr", "O", "O", "O", "O", "O", "O", "O", "O", "Ca", "Ca", "Ca", "Ca", "Ca", "Ca", "Ca", "Ca", "O", "O", "O", "O", "O", "O", "O", "O", "O", "O", "O", "O", "O", "O", "O", "O", "Zr", "Zr", "Zr", "Zr", "Zr", "Zr", "Zr", "Zr", "O", "O", "O", "O", "O", "O", "O", "O", "Ag", "Ag", "Ag", "Ag", "Ag", "Ag", "Ag", "Ag", "Ag", "Ag", "Ag", "Ag", "Ag", "Ag", "Ag", "Ag", "Ag", "Ag", "Ag", "Ag", "Ag", "Ag", "Ag", "Ag", "Ag", "Ag", "Ag", "Ag", "Ag", "Ag", "Ag", "Ag", "Ag", "Ag", "Ag", "Ag", "Ag", "Ag", "Ag", "Ag", "Ag", "Ag", "Ag", "Ag", "Ag", "Ag", "Ag", "Ag", "Ag", "Ag", "Ag", "Ag", "Ag", "Ag", "Ag", "Ag", "Ag", "Ag", "Ag", "Ag"], "positions_angstrom": [[-2.803, -0.372, 19.702], [-2.646, 5.478, 19.682], [-8.296, 5.372, 19.691], [-8.208, -0.327, 19.66], [-5.536, 8.247, 19.685], [-5.656, 2.545, 19.651], [-0.007, 8.338, 19.658], [-0.106, 2.547, 19.726], [-2.153, 8.956, 19.803], [-2.252, 3.224, 19.857], [-7.858, 3.063, 19.857], [-7.661, -2.596, 19.85], [-0.506, 6.107, 19.858], [-0.694, 0.336, 19.79], [-6.003, 0.284, 19.848], [-6.149, 5.987, 19.842], [-3.86, 6.912, 18.355], [-3.812, 1.132, 18.272], [-9.38, 1.119, 18.281], [-9.428, -4.603, 18.395], [-4.464, -1.742, 18.32], [-4.509, 3.999, 18.286], [-10.038, 4.054, 18.313], [-10.018, -1.728, 18.403], [-2.745, 8.63, 17.886], [-2.777, 2.884, 17.897], [-8.355, 2.864, 17.864], [-8.333, -2.904, 17.941], [-5.528, -0.017, 17.874], [-5.549, 5.738, 17.891], [-11.156, 5.776, 17.913], [-11.091, -0.014, 17.912], [-1.712, 10.416, 17.39], [-1.724, 4.698, 17.485], [-7.294, 4.658, 17.47], [-7.28, -1.082, 17.472], [-1.022, 7.545, 17.445], [-1.028, 1.839, 17.434], [-6.602, 1.79, 17.464], [-6.607, 7.53, 17.453], [-2.701, 6.057, 15.85], [-2.71, 0.324, 15.843], [-8.284, 0.29, 15.861], [-8.28, 6.061, 15.857], [-0.072, 8.969, 15.847], [-0.041, 3.174, 15.826], [-5.611, 3.183, 15.853], [-5.622, -2.588, 15.857], [-3.37, 8.377, 15.862], [-3.361, 2.666, 15.863], [-8.953, 2.633, 15.859], [-8.914, -3.113, 15.89], [-4.954, -0.248, 15.856], [-4.965, 5.521, 15.867], [-10.535, 5.552, 15.864], [-10.532, -0.259, 15.872], [-1.084, 7.489, 14.329], [-1.092, 1.735, 14.316], [-6.655, 1.728, 14.338], [-6.652, 7.485, 14.329], [-1.686, 10.365, 14.323], [-1.686, 4.614, 14.324], [-7.249, 4.604, 14.339], [-7.249, -1.148, 14.334], [-5.562, -0.001, 13.87], [-5.56, 5.757, 13.872], [-11.124, -5.75, 13.875], [-11.124, 0.006, 13.876], [-2.782, 8.635, 13.874], [-2.78, 2.886, 13.87], [-8.343, 2.877, 13.872], [-8.342, -2.876, 13.881], [-4.474, -1.738, 13.415], [-4.477, 4.019, 13.416], [-10.035, 4.019, 13.423], [-10.04, -1.743, 13.431], [-3.869, 6.894, 13.416], [-3.871, 1.144, 13.424], [-9.43, 1.137, 13.417], [-9.43, -4.611, 13.422], [-2.859, -0.3, 11.866], [-2.859, 5.455, 11.866], [-8.423, 5.455, 11.866], [-8.423, -0.3, 11.866], [-5.488, 8.333, 11.866], [-5.488, 2.578, 11.866], [-11.053, 2.578, 11.866], [-11.053, -3.178, 11.866], [-2.177, 8.875, 11.866], [-2.177, 3.12, 11.866], [-7.742, 3.12, 11.866], [-7.742, -2.635, 11.866], [-0.605, 5.998, 11.866], [-0.605, 0.242, 11.866], [-6.17, 0.242, 11.866], [-6.17, 5.998, 11.866], [-3.911, 6.937, 10.366], [-3.911, 1.182, 10.366], [-9.476, 1.182, 10.366], [-9.476, -4.574, 10.366], [-4.437, -1.696, 10.365], [-4.437, 4.059, 10.365], [-10.001, 4.059, 10.365], [-10.001, -1.696, 10.365], [-2.78, 8.618, 9.888], [-2.78, 2.863, 9.888], [-8.345, 2.863, 9.888], [-8.345, -2.892, 9.888], [-5.567, -0.015, 9.888], [-5.567, 5.741, 9.888], [-0.002, 11.496, 9.888], [-0.002, 5.741, 9.888], [-1.665, 10.339, 9.385], [-1.665, 4.584, 9.385], [-7.23, 4.584, 9.385], [-7.23, -1.172, 9.385], [-1.117, 7.461, 9.384], [-1.117, 1.706, 9.384], [-6.682, 1.706, 9.384], [-6.682, 7.461, 9.384], [-2.625, 6.009, 7.749], [-2.625, 0.254, 7.749], [-8.19, 0.254, 7.749], [-8.19, 6.009, 7.749], [-0.157, 8.887, 7.749], [-0.157, 3.131, 7.749], [-5.721, 3.131, 7.749], [-5.721, -2.624, 7.749], [-3.417, 8.412, 7.872], [-3.417, 2.656, 7.872], [-8.982, 2.656, 7.872], [-8.982, -3.099, 7.872], [-4.93, -0.221, 7.872], [-4.93, 5.534, 7.872], [-10.495, 5.534, 7.872], [-10.495, -0.221, 7.872], [-1.201, 7.33, 6.319], [-1.201, 1.574, 6.319], [-6.766, 1.574, 6.319], [-6.766, 7.33, 6.319], [-1.581, 10.207, 6.319], [-1.581, 4.452, 6.319], [-7.146, 4.452, 6.319], [-7.146, -1.303, 6.319], [-5.436, 0.012, 5.963], [-5.436, 5.768, 5.963], [-11.0, 5.768, 5.963], [-11.0, 0.012, 5.963], [-2.911, 8.645, 5.963], [-2.911, 2.89, 5.963], [-8.476, 2.89, 5.963], [-8.476, -2.866, 5.963], [-4.492, -1.756, 5.5], [-4.492, 3.999, 5.5], [-10.056, 3.999, 5.5], [-10.056, -1.756, 5.5], [-3.855, 6.876, 5.5], [-3.855, 1.121, 5.5], [-9.42, 1.121, 5.5], [-9.42, -4.634, 5.5], [-10.754, 10.113, 22.4], [-10.102, 7.442, 22.486], [-9.484, 4.787, 22.462], [-8.422, 13.764, 22.064], [-13.818, 9.343, 22.208], [-12.959, 6.675, 22.339], [-12.361, 3.937, 22.285], [-11.622, 12.715, 22.285], [-16.704, 8.7, 22.549], [-16.2, 5.942, 22.137], [-15.264, 3.281, 22.394], [-14.548, 0.601, 22.49], [-7.936, 11.038, 22.561], [-18.521, 2.58, 22.163], [-17.346, -0.091, 22.168], [-9.758, 11.934, 24.337], [-8.967, 9.202, 24.393], [-8.133, 6.532, 24.253], [-7.517, 3.873, 24.298], [-12.695, 11.089, 24.315], [-11.988, 8.435, 24.32], [-11.264, 5.715, 24.399], [-10.501, 3.016, 24.252], [-15.627, 10.39, 24.365], [-14.867, 7.65, 24.286], [-14.198, 5.006, 24.265], [-13.39, 2.307, 24.364], [-17.876, 6.952, 24.357], [-17.137, 4.234, 24.288], [-16.484, 1.568, 24.286], [-10.836, 10.172, 26.315], [-10.094, 7.486, 26.315], [-9.352, 4.801, 26.315], [-8.61, 13.625, 26.315], [-13.804, 9.405, 26.315], [-13.062, 6.719, 26.315], [-12.32, 4.033, 26.315], [-11.578, 12.858, 26.315], [-16.772, 8.638, 26.315], [-16.03, 5.952, 26.315], [-15.288, 3.266, 26.315], [-14.546, 0.58, 26.315], [-7.868, 10.94, 26.315], [-18.256, 2.498, 26.315], [-17.514, -0.187, 26.315], [-9.723, 11.899, 28.353], [-8.981, 9.213, 28.353], [-8.239, 6.527, 28.353], [-7.497, 3.841, 28.353], [-12.691, 11.132, 28.353], [-11.949, 8.446, 28.353], [-11.207, 5.76, 28.353], [-10.465, 3.074, 28.353], [-15.659, 10.364, 28.353], [-14.917, 7.678, 28.353], [-14.175, 4.992, 28.353], [-13.433, 2.307, 28.353], [-17.885, 6.911, 28.353], [-17.143, 4.225, 28.353], [-16.401, 1.539, 28.353]]}, "run_times": ["search of a film's placings with PET-MAD (220 atoms): 214 s on 16 vCPUs (Intel Xeon).", "r²SCAN+rVV10 relaxation of a slab (220 atoms): 1,173 s on 60 vCPUs (Intel Xeon).", "r²SCAN+rVV10 relaxation of a slab, 4 runs (60 to 160 atoms): 90 to 914 s each on 16 vCPUs (AMD EPYC, Intel Xeon).", "r²SCAN+rVV10 levels of a slab (220 atoms): 279 s on 60 vCPUs (AMD EPYC)."]}